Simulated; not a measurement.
{"formula": "CoBO3", "space_group": "P-1", "property": "relaxed structure and formation energy", "method": {"name": "r²SCAN+U (U = 2.3 eV on Co)", "program": "dft", "known_error": "On oxides and halides with a U in our tests, it missed measured formation enthalpies by 0.03 eV per atom and volumes by 1% on average. Its competing phases and elements may have used any of our builds. Put on one zero, their energies agreed within 0.13 meV per atom in nine of ten, but about one magnetic run in fifty ended in another state."}, "notes": ["A learned potential took the relaxation's first steps, and DFT finished it. No distortion of lower symmetry was looked for, except any that an order of spins or orbitals brings, so the crystal may be unstable against one.", "The hull is built from a list of measured and predicted phases of these elements, in the same method. Most of those were relaxed by a learned potential and then loosely by DFT, which in a few left the potential's cell as it was.", "The energies of the metals with a U, and of O₂, F₂ and Cl₂, each have a shift that is fitted to measured formation enthalpies.", "A label such as O1 counts that element's sites, in the structure's order.", "The formation energy is relative to Co's fitted energy, α-rhombohedral B and O₂'s fitted energy.", "The relaxed crystal is itself among the listed phases, one from the Materials Project.", "Its gap is called direct or indirect in the zone of the magnetic cell, which is twice as large as the crystal's primitive cell and folds its bands.", "In our tests on oxides, the gap in r²SCAN with a U missed measured ones by 0.5 eV on average, and was about as often too wide as too narrow.", "r²SCAN+U can choose the wrong magnetic order, or give one to a crystal that really has none."], "caution": "Some of these results are doubtful; see the notes after them.", "values": {"formation_energy_eV_per_atom": -1.819, "energy_above_hull_meV_per_atom": 114, "band_gap_eV": 2.0, "gap_is_direct": false, "least_direct_gap_eV": 2.03, "density_g_per_cm3": 3.3, "volume_Å3_per_atom": 11.84, "magnetic_order": "antiferromagnetic", "kind_of_order_is_decided_in_this_method": false, "net_moment_μB_per_formula_unit": 0.0, "dimensions_of_bonding": 3, "is_polar": false, "nearest_neighbours_Å": {"B–O": 1.36, "Co–O": 1.76}, "neighbours": {"Co": "5 O at 1.76 to 2.05 Å [distorted CoO₅ trigonal bipyramid]", "B": "3 O (1 at 1.36, 1 at 1.37 and 1 at 1.38 Å)", "O1": "1 B at 1.36 Å and 1 Co at 1.76 Å (B–O–Co 155°)", "O2": "1 B at 1.38 Å and 2 Co at 1.92 and 2.05 Å", "O3": "1 B at 1.37 Å and 2 Co at 1.93 and 2.04 Å"}, "shortest_distances_of_other_pairs_Å": {"Co–Co": 3.07}, "lowest_mixture_of_other_formulas": [{"formula": "CoB4O7", "space_group": "Pbca", "share_of_atoms": 0.6, "formation_energy_eV_per_atom": -2.457, "structure_is_from": "the Materials Project"}, {"formula": "Co3O4", "space_group": "Fd-3m", "share_of_atoms": 0.35, "formation_energy_eV_per_atom": -1.309, "structure_is_from": "the Materials Project"}, {"formula": "O2", "share_of_atoms": 0.05}], "energy_above_that_mixture_meV_per_atom": 114}, "structure": {"cell": {"a": 4.795, "b": 5.232, "c": 5.464, "alpha": 88.87, "beta": 73.07, "gamma": 65.32}, "sites": [["Co", "2i", 0.0596, 0.3487, 0.239], ["B", "2i", 0.3796, 0.7094, 0.2422], ["O", "2i", 0.1914, 0.9798, 0.2137], ["O", "2i", 0.237, 0.5515, 0.3861], ["O", "2i", 0.2937, 0.4076, 0.8804]], "relaxed_in": "r²SCAN+U (U = 2.3 eV on Co)", "before_relaxation": {"source": "a calculated one from the Alexandria database", "space_group": "P-1", "cell": {"a": 4.863, "b": 5.352, "c": 5.537, "alpha": 86.14, "beta": 72.89, "gamma": 64.15}, "sites": [["Co", "2i", 0.0646, 0.354, 0.2424], ["B", "2i", 0.3814, 0.7113, 0.2431], ["O", "2i", 0.2058, 0.9886, 0.2243], ["O", "2i", 0.2295, 0.5584, 0.3851], ["O", "2i", 0.2949, 0.4155, 0.8833]]}}, "notes_on_the_results": {"notes": ["Through its 5 O, Co shares edges with 2 Co, and corners with 5 B. Through its 3 O, B shares corners with 5 Co.", "Another structure of this formula, one built by analogy with a form of FeBO₃, in space group R-3c, lies 64 meV per atom below the crystal. That structure has a formation energy of −1.883 eV per atom and 7.9 Å³ per atom, and is listed with 10 atoms in its primitive cell. On its own mesh of k-points, that structure's gap is 1.8 eV in r²SCAN+U.", "Occupations of the d shells' natural orbitals, out of 1 for each spin, with U = 2.3 eV on Co: Co, majority 1.00 × 2, 0.99 × 3 and minority 1.00, 0.30, 0.26, 0.20, 0.17.", "The electrons with a U may settle in several states, and this is the lowest that a search found in this cell."]}, "run_times": {"relaxation_and_ground_state": ["The learned potential PET-OMat, first guess at the structure, which DFT may not use (10 atoms): 14 s on 4 vCPUs (AMD EPYC).", "r²SCAN+U single point, 12 runs: from 7 s (20 atoms, 24 k-points, spin-polarised, light settings) to 16 s (10 atoms, 80 k-points, spin-polarised) on 4 vCPUs (AMD EPYC), summing to 2.3 min.", "r²SCAN+U single point, 16 runs (spin-polarised): from 6 s (20 atoms, 48 k-points, light settings) to 22 s (10 atoms, 336 k-points) on 16 vCPUs (AMD EPYC), summing to 2.7 min.", "r²SCAN+U search for the lowest filling of the orbitals, 2 runs (spin-polarised, light settings): 9 s (20 atoms, 12 k-points) and 13 s (10 atoms, 3×3×3 k-mesh) on 4 vCPUs (AMD EPYC).", "r²SCAN+U relaxation, 4 runs: from 7 s (10 atoms, 120 k-points, 4 steps) to 21 s (20 atoms, 45 k-points, spin-polarised, 7 steps) on 16 vCPUs (AMD EPYC), summing to 60 s.", "r²SCAN+U single point with band energies, 3 runs (20 atoms, 168 k-points, spin-polarised): from 15 s (bands at 15 k-points) to 28 s (bands at 170 k-points) on 16 vCPUs (AMD EPYC), summing to 68 s.", "Together these used 88 vCPU-minutes."]}}